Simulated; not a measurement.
{"fragment": "SiH2I", "formula": "SiH2I", "covered_by": "I*, 13 in the cell, or 8.2 a nm²", "face": "MnP-type RhSi(011)", "about": "Part of a network of reactions for the thermal atomic layer deposition of RhSi on itself. The slab was cut from the crystal at rev-vdW-DF2's lattice (a = 5.570, b = 3.107, c = 6.393 Å), and is 7.0 Å thick, with its lowest 50% of atoms held and Si outermost. In rev-vdW-DF2 it had the lowest surface energy of 38 endings of 9 low-index faces that aren't polar, each in its smallest cell, at chemical potentials midway between those of the film's equilibria with its two neighbouring solids. In rev-vdW-DF2's tests of this slab with Cl, CO and an adatom, a finer k-mesh than the energies' moved an energy of adsorption by up to 0.02 eV (1.2%), and more held layers by 0.05 eV (3.8%), where the percentages are of those energies' mean size. The film is taken to be this form of the crystal, though it may grow in another, or be amorphous.", "method": "Plane-wave PAW DFT in our DFT code. rev-vdW-DF2 made the structures and vibrations, from starts that learned potentials proposed, and r²SCAN+rVV10, optB88-vdW and RPBE are single points on those structures. optB88-vdW is close kin to rev-vdW-DF2, so their agreement shows little. RPBE has no dispersion, so it binds large fragments too weakly, to the slab and to each other. A star marks what is adsorbed. Energies are electronic, with no zero-point energy unless they say so. PET-MAD ran with D3 dispersion. The slab is Rh48Si48, with its lowest 48 atoms held, in a cell of 1.58 nm² by 25 Å, with a dipole correction. Its k-mesh is 2×2 shifted for structures and 2×2 shifted for energies, which are extrapolated from a Gaussian smearing of 0.2 eV. Each energy had a search for lower electronic states. rev-vdW-DF2's also tested for a magnet, and the other methods have spin only where it found one. In a bond or a structure the slab's atoms are marked (s) and the layer's (l), and z is from the slab's highest atom under the layer alone. Atoms count as bonded within 1.22 times the sum of their covalent radii plus 0.1 Å, and hollows of different stacking aren't told apart. Wavenumbers are with the slab held still, so by the reduced mass the stretch of a bond to one of its atoms is too low, by up to about half where that atom is much the lighter. The layer is held still too, so the stretch of a heavy atom's bond to one of its light atoms can be several times too low. The layer's copies are spectators, and whatever the equation names is added to them. Every structure has that same count, which stay whole on the slab but are arranged anew, and its energy is taken against the layer alone, as its own search arranged it, which needn't be the lowest way. What is added can squeeze the spectators into the rest of a small cell, which can cost more than on a wide face at this coverage. Only a metal atom that is added, bare or in a complex, may bond to spectators, and not if one of its ligands is their like. Any other bond to one counts as another species, and so as another step. Whether such a layer would form, or last at a process's temperature, isn't tested here.", "the_layer_alone_in_rev-vdW-DF2": {"copies_by_their_bonds": {"I to 1 Si": 6, "I to 2 Rh and 1 Si": 4, "I to 2 Rh": 3}}, "known_errors": ["Against 9 binding energies of H, O and small molecules on Ru, Rh and Ir, derived from measurements, the mean absolute error was 0.33 eV (29% of the mean size) in rev-vdW-DF2, 0.49 (43%) in r²SCAN+rVV10, 0.33 (29%) in optB88-vdW and 0.29 (25%) in RPBE. In rev-vdW-DF2, all of them were too strong. RPBE's error is mostly that of NH₃ and two alkanes, which it binds too weakly or not at all. In rev-vdW-DF2, 7 differences between them of over 0.2 eV (0.61 on average) were 25% off, and 100% had the right sign. So rev-vdW-DF2 missed our pass mark (0.2 eV and 25%, with differences under 50% off and 85% right in sign). Trends between faces are barely tested. No measured case had a halogen, a precursor or a large ligand, or was on Mo or a compound.", "That check is of clean faces. Among spectators only two values were checked, water's binding among O on Ru and CO's barrier to burning among O on Rh (with 0.44 of a layer, against the measured 0.5), and the mean absolute error was 0.18 eV (20% of the mean size) in rev-vdW-DF2, 0.33 (37%) in r²SCAN+rVV10, 0.18 (21%) in optB88-vdW and 0.27 (30%) in RPBE. These are too few for a pass.", "A lower arrangement may exist. A fragment that is no step's reactant has seldom had such a start.", "Of 161 random states and tops on covered faces, a search twice as long from another seed found one lower by over 0.1 eV for 29 (18%), by 1.12 eV at most, and only a higher one for 25. It found one for 1 of the 2 that had none.", "In 14 random cases with no spin in the narrower cells, VASP's r²SCAN+rVV10 gave the saddles' heights over their two ends within 0.008 eV of this program's on average (1.0% of their mean size), and 0.04 eV at worst."], "search": "The learned potential PET-MAD relaxed 64 starts, and then 32 changes to the lowest. Some were set aside, as two spectators came within bonding distance (21 starts); a spectator rose out of contact with the slab (13 starts); it bonded to a spectator (10 starts); it broke up (5 starts). Another learned potential relaxed the lowest again. DFT relaxed 5 of the proposed structures.", "reaction": "SiH4(g) + HI(g) → SiH2I* + 1.5 H2(g)", "its_energy_eV": {"covered": {"rev-vdW-DF2": -0.17, "r²SCAN+rVV10": -0.02, "optB88-vdW": -0.06, "RPBE": 1.2, "range": "1.37 eV, 378% of their mean size (0.15 eV without RPBE)", "signs": "differ, but only by RPBE's"}, "clean": {"rev-vdW-DF2": -2.32, "r²SCAN+rVV10": -2.48, "optB88-vdW": -2.23, "RPBE": -1.46}}, "rise_from_the_clean_face_eV": {"rev-vdW-DF2": 2.15, "r²SCAN+rVV10": 2.47, "optB88-vdW": 2.17, "RPBE": 2.66, "range": "0.51 eV, 22% of their mean size (0.32 eV without RPBE)", "signs": "agree"}, "in_rev-vdW-DF2": {"bonded": "Si to 2 Rh; H to 1 Rh", "bonded_on_the_clean_face": "Si to 2 Rh; H to 1 Rh; I to 1 Si", "bonds_to_the_slab_Å": {"Si1–Rh(s)": [2.38, 2.62], "H2–Rh(s)": [1.79]}, "own_bonds_Å": {"Si1–H2": 1.62, "Si1–H3": 1.47, "Si1–I4": 2.6}, "bader_charge_e": 0.16, "bader_charges_e": {"Si1": 1.67, "H2": -0.5, "H3": -0.62, "I4": -0.39}, "work_function_eV": {"the_layer_alone": 5.02, "with_it": 5.08}, "wavenumbers_cm-1": "44 77 80 201 230 317 480 670 745 1200 1457 2221", "to_the_nearest_spectators_Å": ["H3–I(l) 2.47", "Si1–I(l) 3.38", "I4–I(l) 3.46"], "structure_Å": "Si1 0.00 0.00 1.23; H2 -1.59 0.20 0.99; H3 0.48 1.24 1.86; I4 -0.23 -1.15 3.54; Rh(s) 0.96 -0.34 -0.93; Rh(s) -1.59 0.78 -0.71; I(l) 1.57 3.37 1.29; I(l) 3.11 -0.19 2.54; I(l) -2.22 -2.72 1.18"}, "doubts": ["Some of these results are doubtful; see the notes after them."], "notes_on_the_results": {"doubts": ["In rev-vdW-DF2 1 of 5 starts of SiH2I* didn't stay as they were. The lowest of those became SiHI* + H*, 0.05 eV below the given state, which may be short-lived."]}, "run_times": ["a search for a fragment's layers with the learned potential PET-MAD (116 atoms): 2,621 s on 16 vCPUs (AMD EPYC).", "anneals by molecular dynamics, and relaxations with a learned potential, and not DFT (109 atoms): 103 s on one shared H100.", "relaxations with a learned potential, and not DFT, 2 runs (109 to 113 atoms): 1 to 2 s each on one shared H100.", "rev-vdW-DF2 relaxation of a slab in our DFT code, 10 runs (109 to 113 atoms): 130 to 286 s each on 16 vCPUs (AMD EPYC, Intel Xeon).", "rev-vdW-DF2 single point on a slab in our DFT code, with a search for lower electronic states, 5 runs (109 to 113 atoms): 40 to 527 s each on 16 vCPUs (AMD EPYC, Intel Xeon).", "a search for a fragment's poses with the learned potential PET-MAD (100 atoms): 151 s on 16 vCPUs (Intel Xeon).", "a search for a fragment's poses among spectators with the learned potential PET-MAD (113 atoms): 446 s on 16 vCPUs (AMD EPYC).", "r²SCAN+rVV10 single point on a slab in our DFT code, with a search for lower electronic states, 2 runs (109 to 113 atoms): 285 to 368 s each on 16 vCPUs (AMD EPYC, Intel Xeon).", "optB88-vdW single point on a slab in our DFT code, with a search for lower electronic states, 2 runs (109 to 113 atoms): 42 to 65 s each on 16 vCPUs (AMD EPYC).", "RPBE single point on a slab in our DFT code, with a search for lower electronic states, 2 runs (109 to 113 atoms): 25 to 53 s each on 16 vCPUs (AMD EPYC, Intel Xeon).", "rev-vdW-DF2 force constants of an adsorbate by finite differences in our DFT code (113 atoms): 462 s on 16 vCPUs (AMD EPYC)."]}